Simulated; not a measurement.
{"formula": "Sr2Pt4In3Sb", "space_group": "P-4m2", "property": "orbital make-up of the electronic states", "method": {"name": "r²SCAN, with Löwdin's projections of the states", "program": "our DFT code", "known_error": "In our tests on 61 crystals, our DFT code and VASP agreed within 0.05 eV on a centre and 1 point on a share nine times in ten, but another choice of orbitals often changes a share by 10 to 60% of itself, and typically moves a centre by 0.1 eV, or by 0.3 for an early metal's d and 0.7 for a metal's p."}, "notes": ["Our DFT code projects the states on free atoms' orbitals, made orthogonal by Löwdin's method, and our own script averages over energy, so counts and shares are approximate.", "A shell's centre is the mean energy of the middle 80% of its filled states, over all its element's atoms, and its marks are the means around their 10% and 90% points. Its count includes its share of the bonds, so a formally empty shell has one too.", "Energies are from the Fermi level, and states are counted down to −12 eV, or −17 for In 5s, In 5p, Sb 5s and Sb 5p. A shell may have gaps between its marks, so its centre is a mean and needn't be a level. Weight in a distant band can pull a mark far out, and the centre too.", "Densities of states are of both spins, and are converged to about 5%, except beside narrow peaks and in dips. Those at the Fermi level are averaged over about 0.1 eV, so beside a steep edge they take in its tail.", "The rest of the states lies in shells that aren't named, such as most elements' outer s, or in no orbital, as between the atoms. Most metals' empty p shells aren't projected on, so their neighbours' counts and shares take in part of that weight.", "The empty d shell of Sr is projected on for the shares, and not for the counts.", "The d shell of Sr is wide enough to take in part of the neighbours' states, so its weight at the Fermi level can be too high.", "These states are calculated without spin–orbit coupling, which would split In 5p, Pt 5d and Sb 5p."], "values": {"filled_shells": {"Pt 5d": {"electrons_per_atom": 9.2, "centre_eV": -3.19, "lower_mark_eV": -4.7, "upper_mark_eV": -1.9}, "In 5s": {"electrons_per_atom": 1.4, "centre_eV": -5.92, "lower_mark_eV": -7.8, "upper_mark_eV": -1.3}, "In 5p": {"electrons_per_atom": 2.2, "centre_eV": -3.1, "lower_mark_eV": -6.1, "upper_mark_eV": -0.5}, "Sb 5s": {"electrons_per_atom": 1.6, "centre_eV": -9.99, "lower_mark_eV": -11.2, "upper_mark_eV": -3.7}, "Sb 5p": {"electrons_per_atom": 3.5, "centre_eV": -3.74, "lower_mark_eV": -6.6, "upper_mark_eV": -0.7}}, "states_at_the_fermi_level_per_eV_per_atom": 0.34, "mean_states_per_eV_per_atom_in_ranges_from_the_fermi_level": {"−1.5 to 0 eV": 0.41, "−0.3 to 0 eV": 0.35, "0 to 0.3 eV": 0.36, "0 to 1.5 eV": 0.43}, "shares_at_the_fermi_level_percent": {"In 5p": 32, "Pt 5d": 25, "Sr 4d": 16, "Sb 5p": 8, "In 5s": 7, "Sb 5s": 1, "the rest": 12}, "states_at_the_fermi_level_per_eV_per_atom_of_its_element": {"Sr 4d": 0.27, "Pt 5d": 0.21, "In 5s": 0.08, "In 5p": 0.36, "Sb 5s": 0.039, "Sb 5p": 0.27}}, "structure": {"cell": {"a": 4.761, "c": 10.339}, "sites": [["Sr", "2g", 0, 0.5, 0.2371], ["Pt", "1a", 0, 0, 0], ["Pt", "1b", 0.5, 0.5, 0], ["Pt", "2g", 0, 0.5, 0.6214], ["In", "1c", 0.5, 0.5, 0.5], ["In", "2g", 0, 0.5, 0.8787], ["Sb", "1d", 0, 0, 0.5]], "relaxed_in": "r²SCAN", "starting_structure": "a calculated one from the Alexandria database"}, "ground_state": {"method": "r²SCAN", "program": "our DFT code", "energy_above_hull_meV_per_atom": 48, "magnetic_order": "none"}, "notes_on_the_results": {"notes": ["Within 1.5 eV of the Fermi level the density of states, per eV and atom and averaged over about 0.1 eV, is highest (0.55) at +1.20 eV. Within 1.5 eV of the Fermi level it is lowest (0.27) at −1.30 eV."]}, "run_times": {"this_property": ["Our DFT code, r²SCAN single point with density of states, 2 runs (10 atoms, 256 k-points, 1,372-point k-mesh for the density of states): 52 to 55 s each on 16 vCPUs (AMD EPYC).", "Of these, the runs added for the analysis of the shells (methods run: r²SCAN) used 14 vCPU-minutes.", "Of these, the runs added for the analysis of the Fermi level (methods run: r²SCAN) used 15 vCPU-minutes.", "A calculation may also rest on runs that weren't added for it."]}}